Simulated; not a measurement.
{"formula": "CdIn2SnBr6", "space_group": "P4mm", "property": "refractive index and optical absorption", "method": {"name": "r²SCAN+rVV10 by independent particles, moved to HSE06's gap, without excitons, local fields, phonons or spin–orbit coupling", "program": "dft", "known_error": "In our tests on 54 crystals with direct gaps over 1.2 eV, it missed the refractive index measured below the gap by 3% on average, while Abbe numbers were about a quarter too high, and absorption near the edge was often only half the measured."}, "notes": ["The onsets share the error of HSE06's gap. In our tests on 31 oxides and halides of Zn, Cd, Ga, In, Ge, Sn or Sb, HSE06's gap was nearly always narrower than the measured one, by 0.55 eV on average.", "The remaining notes are on the crystal's structure and ground state.", "The gap of a halide in r²SCAN+rVV10 is typically 25 to 35% too narrow, by our tests."], "caution": "Some of these results are doubtful; see the notes after them.", "values": {"refractive_index_at_long_wavelengths": 2.23, "electronic_permittivity": 4.99, "refractive_index_at_589_nm": 2.47, "refractive_index_at_589_nm_by_polarisation": {"across c": 2.43, "along c": 2.55}, "birefringence_at_long_wavelengths": 0.021, "birefringence_at_589_nm": 0.119, "abbe_number": null, "onset_of_direct_absorption_at_1_per_μm_eV": 2.58, "onset_above_band_gap_eV": 0.92, "onset_of_direct_absorption_at_10_per_μm_eV": 2.75, "direct_absorption_at_589_nm_per_μm": 0, "efficiency_of_an_ideal_solar_cell_0.5_μm_thick_by_direct_absorption_percent": 6.3}, "structure": {"cell": {"a": 7.803, "c": 5.845}, "sites": [["Cd", "1a", 0, 0, 0], ["In", "2c", 0.5, 0, 0.4191], ["Sn", "1b", 0.5, 0.5, 0.0197], ["Br", "1a", 0, 0, 0.5559], ["Br", "1b", 0.5, 0.5, 0.5516], ["Br", "4d", 0.241, 0.241, 0.1015]], "relaxed_in": "r²SCAN+rVV10", "starting_structure": "a calculated one from the Alexandria database"}, "ground_state": {"method": "r²SCAN+rVV10", "program": "dft", "energy_above_hull_meV_per_atom": 99, "magnetic_order": "none"}, "notes_on_the_results": {"notes": ["Every transition is moved up by 0.35 eV, which makes the least direct gap 2.58 eV, as in HSE06. The band gap in HSE06 is 1.66 eV, and without phonons nothing is absorbed between the two.", "The transition across r²SCAN+rVV10's least direct gap, at A, is allowed: its Kane energy 2|p|²/m is 4.31 eV, as a mean over polarisations (0.00 across c and 13 along c).", "Some polarisation reaches 1 per μm at 2.58 eV, and at 2.73 eV all of them do, a spread of 0.15 eV. By axis, it is first reached at 2.73 eV across c and 2.58 eV along c.", "Up to 10 eV, the mean ε₂, smoothed by 0.1 eV, has peaks of 4.4 at 3.0 eV and 9.3 at 5.5 eV.", "The mean index rises by 0.4030 from 656 to 486 nm, for an Abbe number of 3.7, which doesn't count, since the crystal absorbs at or near those wavelengths.", "Sunlight (AM1.5G) offers 23.7 mA/cm² above the band gap of 1.66 eV, of which a film 500 nm thick on a mirror, with no reflection at its front, absorbs 5.2 by direct transitions. With only the radiative loss of a perfect absorber with that gap, a film's efficiency would be 6.3%. With so indirect a gap a real film also absorbs with a phonon's help, as silicon does, and could be far more efficient.", "Spin–orbit coupling, which is left out, narrows the least direct gap by 0.07 eV, and may move the onsets by as much.", "The remaining notes are on the crystal's structure and ground state.", "The crystal's strongest bonds, judged by their lengths, formed layers before its relaxation, and now form a three-dimensional network."]}, "run_times": {"this_property": ["HSE06 single point with band energies (10 atoms, 54 k-points, bands at 5 k-points): 37 s on 16 vCPUs (Intel Xeon).", "r²SCAN+rVV10 single point with independent-particle optics (10 atoms, 48 k-points, 12-point k-mesh for the optics, 112 bands, k·p interpolation between the k-points): 2.1 min on 4 vCPUs (Intel Xeon).", "r²SCAN+rVV10 single point with independent-particle optics (10 atoms, 48 k-points, 1 k-point for the optics, 21 empty bands): 63 s on 4 vCPUs (Intel Xeon).", "Together these used 22 vCPU-minutes."]}}